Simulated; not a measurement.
{"formula": "CrAlGe", "space_group": "F222", "property": "magnetocrystalline anisotropy and orbital moments", "method": {"name": "r²SCAN with spin–orbit coupling, in the projected form, by second variation, summed by tetrahedra", "program": "dft", "known_error": "On 20 ferromagnetic metals in our tests, given their measured structures and orders, it had the measured easy direction for 16 and the anisotropy constant within a factor of two for 10, but another order can reverse its sign. r²SCAN has no unique form for spins that can tilt. On 60 random magnets with small cells, in the DFT code but with smearing, older PAW data and coarser k-meshes, the spin–orbit part in its multicollinear form, which we trust less, differed from the projected form's by a median of 21%, and had the other sign for 6. In the projected form, second variation came within 10% of self-consistent runs for 56 of the 58 of those that had both."}, "notes": ["The anisotropy is for 0 K, and includes the dipolar energy. We haven't tested the orbital moments against measurements.", "The remaining notes are on the crystal's structure and ground state.", "r²SCAN puts the magnetic metals Cr, Fe and Co too low in energy beside many of their compounds, so one that has been made can seem unstable, most of all where that element is among its competing phases.", "r²SCAN can give a metal moments that are too large, or that the real one lacks, and can choose the wrong order.", "r²SCAN's large moments on Cr made several metals' volumes over 5% too large in our tests."], "caution": "Some of these results are doubtful; see the notes after them.", "structure": {"cell": {"a": 4.775, "b": 8.345, "c": 8.722}, "sites": [["Cr", "4a", 0, 0, 0], ["Cr", "4c", 0.25, 0.25, 0.25], ["Al", "8f", 0, 0.3317, 0], ["Ge", "8i", 0.25, 0.5845, 0.25]], "relaxed_in": "r²SCAN", "starting_structure": "a calculated one from the Materials Project"}, "values": {"anisotropy_constant_MJ_per_m3": 0.014, "anisotropy_energy_meV_per_magnetic_atom": 0.0038, "easy_axis": "b", "hard_axis": "c", "direction_is_clear_of_the_k_point_error": false, "spin_magnetisation_T": 0.14, "orbital_moments_μB": {"spins along b": {"Cr1": -0.002, "Cr2": -0.002}, "spins along a": {"Cr1": -0.005, "Cr2": -0.007}}}, "measured": ["Measured on CrAlGe (TiSi2 type, orthorhombic, Fddd): saturation moment per atom 0.138 μB (5 K, Arrott plot).", "Measured on CrAlGe (TiSi2 type, Fddd): saturation moment per atom 0.137 μB (5 K, spontaneous moment)."], "ground_state": {"method": "r²SCAN", "program": "dft", "energy_above_hull_meV_per_atom": 152, "magnetic_order": "ferrimagnetic"}, "notes_on_the_results": {"notes": ["In the calculated order, spins are opposed in all of the Cr1–Cr2 pairs at 3.25 Å and in all at 4.68 Å. An element's sites are numbered as they come in the structure. The real crystal's pattern can be another.", "Spin–orbit coupling is added to the collinear state by second variation. In r²SCAN the spin moments within atomic spheres are Cr1 2.75, Cr2 −1.74 μB.", "The easiest direction comes out as b. Spins along a cost 0.0038 meV per magnetic atom more, and along c, the hardest, 0.0106. The barrier between the first two is K = 0.0140 MJ/m³, to within about 0.0185 from the k-points and how they are summed. K is too near its error, so which direction is easier isn't settled.", "In meV per magnetic atom, the energy along a less that along b is made of +0.0059 from spin–orbit coupling in second variation with smearing, +0.0017 from removing the smearing and −0.0038 from the dipolar fields between the atoms (without a sample's shape). Half the change in each element's spin–orbit energy is Cr −0.0072, Al −0.0020, Ge +0.0154. That splits what two elements cause together equally between them, and would add up to the first part if second order were exact.", "Orbital moments are means over a site's atoms, projected on orthogonalised (Löwdin) atomic orbitals, in second variation, and positive where parallel to the atom's spin.", "The anisotropy field 2|K|/M would be 0.245 T and the hardness 0.93, but no field, magnetic hardness or energy product is given as a value, since K's sign isn't settled.", "The dipolar part is summed over the spin density of the run without spin–orbit coupling. It leaves out each atom's field on itself, taking an atom to be all the points that lie nearest to it. With touching spheres as the atoms, it would be −0.0016 meV per magnetic atom, in place of −0.0038.", "In its projected form, r²SCAN sees the spin density only along the direction that is being tested, so a tilt of the spins away from that direction has no exchange field.", "The finest k-mesh has 13,824 points. The directions' energies are summed on it by tetrahedra, which have no smearing but converge more slowly with the k-mesh. The density, the spin and orbital moments and the elements' shares have a Gaussian smearing of 0.1 eV. The PAW data and the cutoff, of 528 eV, are the defaults of the DFT code.", "The remaining notes are on the crystal's structure and ground state.", "Another structure of this formula, one built by analogy with a form of MnAlGe, in space group P4/nmm, lies 95 meV per atom below the crystal."]}, "run_times": {"this_property": ["r²SCAN single point (6 atoms, 8×8×8 k-mesh, spin-polarised): 38 s on 4 vCPUs (Intel Xeon).", "NumPy and SciPy, dipolar sum over the spin density: 5 s on 4 vCPUs (Intel Xeon).", "r²SCAN single point with force-theorem magnetic anisotropy, continued from the converged state, 2 runs (6 atoms, 8×8×8 k-mesh, spin-polarised): 5.0 min (16×16×16 k-mesh for the non-self-consistent bands) and 11 min (24×24×24 k-mesh for the non-self-consistent bands) on 4 vCPUs (Intel Xeon).", "Together these used 68 vCPU-minutes."]}}